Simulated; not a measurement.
{"film": "NiSi2", "face": "NiSi₂(111)", "precursor": "Ni(CH2CHCH2)Cp", "co_reactants": ["SiH4"], "abbreviations": {"CpH": "cyclopentadiene, C5H6", "Cp": "cyclopentadienyl, C5H5"}, "about": "A calculated cycle of thermal atomic layer deposition (ALD), in growth on one face of the film itself, so it says nothing of nucleation on another material. Its values are calculated, and use a measurement only where they say so. The precursor and the process may never have been tried, and volatility wasn't calculated. * marks an adsorbed species, (g) a gas and (s) a solid. Formulas show which atoms are joined, and no multiple bonds.", "caveat": "In rev-vdW-DF2's tests of this slab with Cl, CO and an adatom, a finer k-mesh than the energies' moved an energy of adsorption by up to 0.02 eV (2.5%), a wider cell (where the site was the same) by 0.009 eV (1.1%), and more held layers by 0.01 eV (1.2%), where the percentages are of those energies' mean size.", "series": ["Thermal ALD on NiSi₂(111) with SiH4, in which the metal's precursor changes", "Thermal ALD on NiSi₂(111) from Ni(CH2CHCH2)Cp, in which the co-reactant changes", "Thermal ALD from Ni(CH2CHCH2)Cp and SiH4, in which the film or its face changes"], "conditions": "Ni(CH2CHCH2)Cp at 10 Pa for 2 s, then SiH4 at 100 Pa for 10 s, each followed by 5 s in vacuum.", "method": {"slab": "The slab was cut from the crystal at rev-vdW-DF2's lattice (a = 5.437 Å), and is 10.9 Å thick, with its lowest 50% of atoms held and Si outermost. In rev-vdW-DF2 it had the lowest surface energy of 18 endings of 9 low-index faces that aren't polar, each in its smallest cell, at chemical potentials midway between those of the film's equilibria with its two neighbouring solids.", "dft": "Plane-wave PAW DFT in our DFT code. Each adsorbed fragment and each step was calculated alone on a slab about 11 to 14 Å wide. Learned potentials proposed poses and paths, and rev-vdW-DF2 gave the structures and the adsorbates' harmonic vibrations. r²SCAN+rVV10, optB88-vdW and RPBE are single points on those. optB88-vdW is close kin to rev-vdW-DF2, so their agreement shows little. RPBE has no dispersion, and can leave a molecule unbound on those structures, which acts as a false barrier to its landing, so its kinetics means little for bulky precursors.", "network": "The steps were listed by rule: the loss of each ligand, the scissions of small fragments, chosen transfers of H and of ligands, and the ways to volatile products. A step outside that list may be faster. A metal complex or silane that any of our cycles doses is taken only in the pose in which it lands, even where a step makes it on the face. Some have a form that is lower by 0.2 to about 2 eV, so such a step can be far too slow. A larger ligand breaks down only by the one or two routes that a rough search with the learned potential PET-MAD found easiest, and takes H in one order. That choice matters: for one Ru precursor, adding other cycles' carbon fragments cut the growth 7 to 600 times, and the precursor's own deposition thousands of times.", "rates": "Harmonic transition-state theory, on the adsorbates' own modes less a saddle's lowest, with those under 50 cm⁻¹ raised to that, and ideal gases with their full entropy. There's no tunnelling, and equivalent paths count once. Diffusion and a molecule's landing in its adsorbed state are assumed to have no barrier. An atom joins or leaves a solid, with no barrier, as a bare adatom. On a flat face a lone one usually lies well above the solid, so the last ligand may leave more easily at a real step or island. A metal atom can also do so with one of the face's O, as at a kink, and in a further run with one halogen. Either can give etching, which may or may not be real. Where DFT's layers of a compound film's own elements, or of Al or Zn, gather into islands, atoms also pass straight between those and the solids, which can speed etching as well as growth, though a step's values are a lone adatom's. Other atoms first have to leave theirs.", "simulation": "Our own mean-field rate equations, with 15 sites a nm² and nothing fitted to measurements, ran from the clean face for up to 100 cycles. Residues can go on building up for thousands, so even a growth that isn't marked as still changing may later fall, or stop. By-products never return, one with a metal, Si or B but no C or H leaves no faster than its vapour pressure in that functional allows (where it isn't also a reactant, and the calculated solids and 100 Pa of O2 can make it up; RPBE's is often many powers of ten above the others', and can give false etching), and the face keeps its structure. In a cycle, residues stay on top and block the face, and a solid that their chemical potentials favour is only noted. The precursor was also run by itself, on the steps that all its cycles on this face share, and once more with its metal's carbides, nitrides, oxides and phosphides free to grow and one atomic layer of the film within reach. Any carbon of its own can also become graphite, with no barrier, in a third such run, and in no other. In those three its own O, and its N except on a nitride, are crowded as its other fragments are. No other solid has a surface of its own, so the model can miss the growth of an oxide that ends a real window. The cycles ended sooner only where they repeated exactly, or were very slow to integrate. Any others are marked as still changing if their deposit varied by over 5% plus 0.005 atoms a nm² in the last 30, unless they swing. A swing's mean can depend on the time steps. The metal and each calculated compound of the film's two elements can grow, with no barrier to nucleation or to mixing, though a bare metal atom reaches a compound only through its pure solid, and one atomic layer of the earlier film can react in each cycle, or in the whole of a reactant's run by itself. Many windows rest on that depth. Si or B that nothing takes up stays adsorbed, so its dose limits itself by assumption. Bare foreign adatoms that are under 1e-20 a site name no solid, unless the face also holds islands of them, or bare carbon chains.", "crowding": "A fragment's binding weakens as in DFT's layers of it, or of one with the same two or more atoms other than H, and steeply beyond the densest, which a small cell can make too sharp for a large ligand. Any other, and NH3, is raised by the layer's spreading pressure times its van der Waals footprint, and if it's volatile by at most its binding. Any attraction in DFT's layers is left out, unless single atoms gather into islands. A gas with a calculated vapour pressure counts as volatile above 1e-4 Pa, a sharp switch that can itself start or stop the growth. Only this cycle's own layers lend their curves, so another cycle on this face may crowd the same fragment differently. A molecule that may lie on top of the layer takes almost no room, so one that evaporates slowly can pile up past a layer. A metal complex's saddle is raised as its reactants are, and any other by the mean of its two sides. There are no hydrogen bonds between unlike species, so NH3 and H2O are hindered too much. In 5678 of our rev-vdW-DF2 calculations of a fragment or a saddle in a layer of another, made after this rule was chosen, the mean rise was 0.52 eV, and 0.80 eV by this rule, whose mean error was 0.50 eV (77% of the rises' mean size). 40% of those layers were of O, CO, Cl or F, and 75% on pure metals. A full layer can jam, since a step's products need their whole size in it, which can give a false lack of growth. Growth can be very sensitive to those sizes: making one residue 7% smaller cut one cycle's a hundredfold, and giving fragments that differ only in H their own sizes, in place of one, moved some onsets by over 200 K, in several functionals alike. The model also assumes that H crowds only H, that bare metal atoms crowd only each other, that a co-reactant's own O, N, halogen, Si, B, Al or Zn species crowd only each other (but for O beside a halide or oxide precursor), and that all the rest crowd each other. In DFT's layers those groups do crowd each other. The assumption stands in for a real layer's defects and for reactions on top of it, so the groups' amounts can add up to more than a real face holds. One further run has a single group. Where a layer was calculated in two cells, and its lone fragment binds more strongly in the wider one than in the narrower, that gain is left out, as is any smaller repulsion."}, "checks_against_measurements": ["This model missed our pass mark against published processes (70% of each outcome right, and temperatures within 50 K, better than guessing their median and 75% in order). So did an earlier version, whose cases guided its changes. It ran at its own doses, on flat faces, and is fitted to no case, but wasn't built blind to any. Growth counted, self-limited or not, at any temperature that the paper tried, unless one foreign solid stayed favoured. The figures are rev-vdW-DF2's. Its new cases are too few for a pass. Of 6 processes that grew the metal, it grew it in 3, but all of those are just old cases with one more dose. In 6 that grew an oxide or a nitride, it grew no metal, but nothing else either. For 7 precursors, its temperatures of decomposition were a mean 219 K from the published ones (42% of the absolute temperature; +162 K with its sign), or 120 K (23%; +40 K) if their carbon can become graphite, against 85 K for guessing their median. Many of the published ones are only upper bounds, and one is disputed. On the old cases, which are no test of the changes, it grew the metal in 19 of the 24 that did (RPBE in 4, and rev-vdW-DF2 in 2 if every adsorbate crowds every other), and wrongly in 3 of the 11 that didn't. It was off by 78 K (16%; +58 K) in 18 lowest reported temperatures of growth, against 47 K for guessing, and by 267 K (50%; +255 K) in 8 of decomposition, or 126 K (24%; +37 K) with graphite, against 86 K. Temperatures outside 50 to 650 °C count as those ends, and without graphite 9 of the 15 precursors didn't decompose below 650 °C. Most of the processes that grew the metal burn the ligands of Ru, Rh or Ir, and none confirms the model's growth from a chloride, or of a silicide or an aluminide.", "Against the tabulated enthalpies of 26 whole reactions of 12 precursors (halides, carbonyls and RuO₄), for each molecule of precursor, the mean absolute error was 1.57 eV (47% of the mean size) in rev-vdW-DF2, 1.59 (47%) in r²SCAN+rVV10, 1.94 (57%) in optB88-vdW and 1.76 (52%) in RPBE. Every one was too far uphill in every method, so the methods' spread doesn't show this error. VASP repeated three of them in all but RPBE, and was a further 0.05 to 0.36 eV uphill (2% to 13% of the error). In rev-vdW-DF2, 93 differences between them of over 0.3 eV (5.1 on average) were 15% off, and 95% had the right sign. So rev-vdW-DF2 missed our pass mark (0.5 eV and 15%). For 3 that burn two precursors' ligands, the mean absolute error was 5.53 eV (8.9% of the mean size) in rev-vdW-DF2, 4.46 (7.1%) in r²SCAN+rVV10, 5.67 (9.1%) in optB88-vdW and 4.88 (7.8%) in RPBE. So rev-vdW-DF2 missed our pass mark (the same).", "Against 15 barriers of small molecules on Ru, Rh, Ir and NiAl, derived from measurements (three are those of functionals that match molecular beams, one of them RPBE), the mean absolute error was 0.41 eV (46% of the mean size) in rev-vdW-DF2, 0.50 (55%) in r²SCAN+rVV10, 0.35 (39%) in optB88-vdW and 0.16 (18%) in RPBE. On average rev-vdW-DF2 put the 7 from the gas 0.56 eV (77%) too low, the 5 splittings on the surface 0.29 eV (31%) too low and the 3 recombinations 0.28 eV (22%) too high. In rev-vdW-DF2, 29 differences between them of over 0.2 eV (0.87 on average) were 58% off, and 86% had the right sign. So rev-vdW-DF2 missed our pass mark (0.2 eV and 25%, with differences under 50% off and 85% right in sign). RPBE met it. Trends between faces are barely tested. No measured case had a halogen, a precursor or a large ligand, or was on Mo or a silicide.", "Against 9 binding energies of H, O and small molecules on Ru, Rh and Ir, derived from measurements, the mean absolute error was 0.33 eV (29% of the mean size) in rev-vdW-DF2, 0.49 (43%) in r²SCAN+rVV10, 0.33 (29%) in optB88-vdW and 0.29 (25%) in RPBE. In rev-vdW-DF2, all of them were too strong. RPBE's error is mostly that of NH₃ and two alkanes, which it binds too weakly or not at all. In rev-vdW-DF2, 7 differences between them of over 0.2 eV (0.61 on average) were 25% off, and 100% had the right sign. So rev-vdW-DF2 missed our pass mark (0.2 eV and 25%, with differences under 50% off and 85% right in sign). Trends between faces are barely tested. No measured case had a halogen, a precursor or a large ligand, or was on Mo or a compound."], "this_network": {"fragments": 64, "steps": {"with a saddle": 88, "with no saddle on their lowest proposed path": 4, "with an estimated top": 3}, "layers": 13}, "how_steps_are_given": "Each functional's list is the reaction energy and the barrier (electronic, in eV), and log10 of the rate constant per second at 200, 300 and 400 °C. All are for the bare face, and count from reactants that lie apart, so crowding changes them. A rate is the constant times each reactant's coverage, and a landing's is for one site at its dose's pressure. The bonds and the prefactor are rev-vdW-DF2's, and the prefactor goes with the electronic barrier at 300 °C. The lists of fastest steps rank only scissions, chosen transfers and desorption, and not additions or most other reverse steps, which may be faster.", "cycle": {"simulation": "rev-vdW-DF2's at 350 °C", "outcome": "self-limited growth, off the film's composition; a dose converts or removes nearly all of the main solid within reach, so the amounts may depend on that assumed depth", "its last cycle's balance for each Ni atom, to two figures, without traces but with side reactions, which an endless supply of gas can make huge": "Ni(CH2CHCH2)Cp(g) + 0.87 SiH4(g) → 0.047 Ni3Si2(s) + 0.081 Ni2Si(s) + 0.69 NiSi(s) + CpH(g) + 0.69 CH3CHCH2(g) + 0.31 CH2CCH2(g) + 1.1 H2(g)", "route": "One closed route along that cycle's net flows, for one unit of NiSi. Others run beside it, so its net reaction needn't be the balance.", "net": {"reaction": "Ni(CH2CHCH2)Cp(g) + SiH4(g) → NiSi(s) + CpH(g) + CH3CHCH2(g) + H2(g)", "electronic energy, and free energy at 200, 300 and 400 °C with each gas at 1 bar, in eV": {"rev-vdW-DF2": [-2.19, -2.74, -2.87, -3.01], "r²SCAN+rVV10": [-2.13, -2.68, -2.81, -2.95], "optB88-vdW": [-2.06, -2.61, -2.75, -2.88], "RPBE": [-2.03, -2.58, -2.72, -2.85]}, "agreement": "The functionals agree on the sign at 300 °C, where they differ by up to 0.15 eV, or 5% of its mean size.", "by_other_methods": {"about": "Enthalpy at 298 K, partly from measurement. The gases and the solid's free atoms are in each method, in Gaussians, with rev-vdW-DF2's vibrations. The atoms condense by their elements' measured enthalpies of sublimation (CRC Handbook, 2000), and a compound forms from its elements in rev-vdW-DF2. It has no spin–orbit coupling, whose lowering of a heavy atom would put deposition further downhill. No rate or simulation uses it. Against the tabulated enthalpies of 12 reductions of gaseous halides and oxides by H₂, the mean absolute error was 0.46 eV (20% of the mean size) in ωB97M-V, 0.55 (23%) in ωB97M(2) and 0.35 (15%) in CCSD(T). So ωB97M-V missed our pass mark (0.5 eV and 15%). On the 26 reactions by which the slabs' methods were checked, the mean absolute error was 0.72 eV (21% of the mean size) in ωB97M-V, 0.85 (25%) in ωB97M(2) and 0.32 (9.4%) in CCSD(T). On the 3 that burn ligands, the mean absolute error was 1.68 eV (2.7% of the mean size) in ωB97M-V, 1.68 (2.7%) in ωB97M(2) and 0.32 (2.1%) in CCSD(T) (on the 1 that gave a value). No scored case had Rh or Ir. The double hybrid ωB97M(2) can break down on Ni and Co complexes: it gives 4.0 eV for Ni(CO)4 → Ni + 4 CO, over twice CCSD(T)'s 1.9. No scored case had Co.", "enthalpy_at_25_°C_eV": {"CCSD(T)": -1.79, "ωB97M-V": -2.74, "ωB97M(2)": -0.77}}}, "doses": [{"dose": "Ni(CH2CHCH2)Cp", "sum": "NiSi(s) + Ni(CH2CHCH2)Cp(g) → Ni2Si(s) + cyclo[CCHCHCHCH]* + CH3CHCH2(g)", "steps": [{"step": "Ni(CH2CHCH2)Cp(g) → Ni(CH2CHCH2)(Cp)*", "rev-vdW-DF2": [-1.72, 0.0, 3.8, 3.8, 3.7], "r²SCAN+rVV10": [-1.94, 0.0, 3.8, 3.8, 3.7], "optB88-vdW": [-1.84, 0.0, 3.8, 3.8, 3.7], "RPBE": [-0.45, 0.0, 2.7, 2.0, 1.6]}, {"step": "Ni(CH2CHCH2)(Cp)* → Ni(Cp)* + CH2CHCH2*", "note": "Its top is the highest of several saddles.", "rev-vdW-DF2": [-1.27, 0.31, 10.8, 11.3, 11.7], "r²SCAN+rVV10": [-1.28, 0.43, 9.5, 10.3, 10.8], "optB88-vdW": [-1.19, 0.25, 11.4, 11.8, 12.2], "RPBE": [-1.08, 0.27, 11.2, 11.7, 12.1], "bonds_at_the_saddle": "Ni–C 2.82 Å", "log10_prefactor": 14.0}, {"step": "Ni(Cp)* → Ni* + (Cp)*", "rev-vdW-DF2": [0.28, 0.51, 7.8, 8.8, 9.4], "r²SCAN+rVV10": [0.31, 0.62, 6.7, 7.8, 8.6], "optB88-vdW": [0.23, 0.49, 8.0, 8.9, 9.5], "RPBE": [0.17, 0.51, 7.9, 8.8, 9.4], "bonds_at_the_saddle": "Ni–C 2.39 Å", "log10_prefactor": 13.2}, {"step": "(Cp)* → cyclo[CCHCHCHCH]* + H*", "rev-vdW-DF2": [0.08, 1.33, -0.6, 1.6, 3.2], "r²SCAN+rVV10": [-0.07, 1.25, 0.2, 2.3, 3.7], "optB88-vdW": [0.13, 1.44, -1.8, 0.6, 2.3], "RPBE": [0.25, 1.5, -2.4, 0.1, 1.9], "bonds_at_the_saddle": "C–H 1.75 Å", "log10_prefactor": 13.3}, {"step": "CH2CHCH2* + H* → CH3CHCH2*", "rev-vdW-DF2": [-0.15, 0.72, 6.9, 8.2, 9.1], "r²SCAN+rVV10": [-0.06, 0.79, 6.1, 7.6, 8.6], "optB88-vdW": [-0.13, 0.76, 6.4, 7.8, 8.8], "RPBE": [-0.24, 0.59, 8.2, 9.3, 10.0], "bonds_at_the_saddle": "C–H 1.38 Å", "log10_prefactor": 14.5}, {"step": "CH3CHCH2* → CH3CHCH2(g)", "rev-vdW-DF2": [1.07, 1.07, 7.2, 9.0, 10.3], "r²SCAN+rVV10": [1.23, 1.23, 5.4, 7.6, 9.1], "optB88-vdW": [1.1, 1.1, 6.8, 8.7, 10.1], "RPBE": [0.33, 0.33, 13.0, 13.1, 13.1], "log10_prefactor": 18.4}, {"step": "Ni* → Ni(s)", "reaction_energy_eV": {"rev-vdW-DF2": 0.28, "r²SCAN+rVV10": 0.28, "optB88-vdW": 0.23, "RPBE": 0.4}}, {"step": "2 NiSi(s) → Ni2Si(s) + Si*", "times": "1/2", "reaction_energy_eV": {"rev-vdW-DF2": 0.47, "r²SCAN+rVV10": 0.53, "optB88-vdW": 0.39, "RPBE": 0.33}}, {"step": "1/2 Ni(s) + Si* → 1/2 NiSi2(s)", "times": "2", "reaction_energy_eV": {"rev-vdW-DF2": -0.59, "r²SCAN+rVV10": -0.73, "optB88-vdW": -0.47, "RPBE": -0.49}}, {"step": "2/3 NiSi2(s) → 1/3 Ni2Si(s) + Si*", "times": "3/2", "reaction_energy_eV": {"rev-vdW-DF2": 0.22, "r²SCAN+rVV10": 0.38, "optB88-vdW": 0.13, "RPBE": 0.14}}]}, {"dose": "SiH4", "sum": "Ni2Si(s) + cyclo[CCHCHCHCH]* + SiH4(g) → 2 NiSi(s) + CpH(g) + H2(g)", "steps": [{"step": "SiH4(g) → SiH4*", "rev-vdW-DF2": [-0.21, 0.0, 5.2, 5.1, 5.1], "r²SCAN+rVV10": [-0.2, 0.0, 5.2, 5.1, 5.1], "optB88-vdW": [-0.26, 0.0, 5.2, 5.1, 5.1], "RPBE": [0.09, 0.09, 3.0, 3.4, 3.7]}, {"step": "SiH4* → SiH3* + H*", "rev-vdW-DF2": [-0.73, 0.81, 3.7, 5.1, 6.1], "r²SCAN+rVV10": [-0.96, 0.76, 4.3, 5.5, 6.5], "optB88-vdW": [-0.71, 0.89, 2.9, 4.5, 5.5], "RPBE": [-0.6, 0.96, 2.2, 3.8, 5.0], "bonds_at_the_saddle": "Si–H 1.74 Å", "log10_prefactor": 12.3}, {"step": "SiH3* → SiH2* + H*", "rev-vdW-DF2": [0.04, 0.74, 4.7, 6.0, 6.9], "r²SCAN+rVV10": [-0.04, 0.82, 3.8, 5.2, 6.3], "optB88-vdW": [0.12, 0.84, 3.6, 5.1, 6.1], "RPBE": [0.11, 0.83, 3.7, 5.1, 6.2], "bonds_at_the_saddle": "Si–H 1.59 Å", "log10_prefactor": 12.5}, {"step": "SiH2* → SiH* + H*", "rev-vdW-DF2": [-0.1, 0.39, 9.5, 10.1, 10.5], "r²SCAN+rVV10": [-0.14, 0.42, 9.1, 9.8, 10.3], "optB88-vdW": [-0.12, 0.42, 9.2, 9.9, 10.3], "RPBE": [-0.13, 0.37, 9.7, 10.3, 10.7], "bonds_at_the_saddle": "Si–H 1.98 Å", "log10_prefactor": 13.5}, {"step": "SiH* → Si* + H*", "note": "Its lowest proposed path only rose, with no saddle, so the barrier is a lower bound for that path.", "rev-vdW-DF2": [-0.28, 0.14, 11.8, 12.0, 12.2], "r²SCAN+rVV10": [-0.3, 0.19, 11.3, 11.6, 11.8], "optB88-vdW": [-0.32, 0.14, 11.8, 12.0, 12.2], "RPBE": [-0.33, 0.14, 11.8, 12.0, 12.1], "log10_prefactor": 13.2}, {"step": "cyclo[CCHCHCHCH]* + H* → (Cp)*", "rev-vdW-DF2": [-0.08, 1.25, 0.3, 2.6, 4.2], "r²SCAN+rVV10": [0.07, 1.33, -0.5, 1.9, 3.6], "optB88-vdW": [-0.13, 1.31, -0.4, 2.0, 3.7], "RPBE": [-0.25, 1.25, 0.3, 2.5, 4.2], "bonds_at_the_saddle": "C–H 1.75 Å", "log10_prefactor": 13.6}, {"step": "(Cp)* + H* → CpH*", "rev-vdW-DF2": [-0.36, 0.89, 3.7, 5.2, 6.3], "r²SCAN+rVV10": [-0.34, 0.99, 2.6, 4.3, 5.6], "optB88-vdW": [-0.31, 0.96, 2.9, 4.6, 5.8], "RPBE": [-0.25, 0.92, 3.3, 4.9, 6.1], "bonds_at_the_saddle": "C–H 1.33 Å", "log10_prefactor": 13.0}, {"step": "CpH* → CpH(g)", "rev-vdW-DF2": [1.46, 1.46, 3.5, 6.1, 7.8], "r²SCAN+rVV10": [1.65, 1.65, 1.5, 4.4, 6.4], "optB88-vdW": [1.48, 1.48, 3.3, 5.9, 7.7], "RPBE": [0.45, 0.45, 13.0, 13.1, 13.1], "log10_prefactor": 18.9}, {"step": "Ni2Si(s) + Si* → 2 NiSi(s)", "reaction_energy_eV": {"rev-vdW-DF2": -0.47, "r²SCAN+rVV10": -0.53, "optB88-vdW": -0.39, "RPBE": -0.33}}, {"step": "2 H* → H2*", "rev-vdW-DF2": [0.52, 1.32, 0.0, 2.3, 3.9], "r²SCAN+rVV10": [0.79, 1.58, -2.8, 0.0, 1.9], "optB88-vdW": [0.54, 1.36, -0.5, 1.9, 3.5], "RPBE": [0.45, 1.36, -0.5, 1.9, 3.5], "bonds_at_the_saddle": "H–H 1.08 Å", "log10_prefactor": 13.9}, {"step": "H2* → H2(g)", "rev-vdW-DF2": [0.05, 0.05, 11.3, 11.2, 11.1], "r²SCAN+rVV10": [0.04, 0.04, 11.4, 11.3, 11.2], "optB88-vdW": [0.06, 0.06, 11.1, 11.1, 11.0], "RPBE": [-0.02, 0.0, 12.0, 11.8, 11.6], "log10_prefactor": 11.6}]}]}, "competing_reactions": {"fastest_steps_of_each_reactant_and_ligand": {"Ni(CH2CHCH2)(Cp)*": [{"step": "Ni(CH2CHCH2)(Cp)* → Ni(Cp)* + CH2CHCH2*", "values": "as above"}, {"step": "Ni(CH2CHCH2)(Cp)* → Ni(CH2CHCH2)* + (Cp)*", "note": "Its top is the highest of several saddles.", "rev-vdW-DF2": [-1.26, 0.43, 8.6, 9.4, 10.0], "r²SCAN+rVV10": [-1.28, 0.59, 7.0, 8.1, 8.8], "optB88-vdW": [-1.2, 0.4, 9.0, 9.7, 10.2], "RPBE": [-1.2, 0.46, 8.3, 9.2, 9.8], "bonds_at_the_saddle": "Ni–C 2.10 Å", "log10_prefactor": 13.2}, {"step": "Ni(CH2CHCH2)(Cp)* → Ni(cyclo[CCHCHCHCH])(CH2CHCH2)* + H*", "note": "Its top is the highest of several saddles.", "rev-vdW-DF2": [-0.63, 0.99, 5.2, 6.7, 7.8], "r²SCAN+rVV10": [-0.89, 1.1, 3.9, 5.7, 6.9], "optB88-vdW": [-0.61, 1.02, 4.8, 6.4, 7.5], "RPBE": [-0.27, 1.18, 3.1, 5.0, 6.3], "bonds_at_the_saddle": "C–H 1.65 Å", "log10_prefactor": 15.4}, {"step": "Ni(CH2CHCH2)(Cp)* → Ni(CH2CHCH2)Cp(g)", "rev-vdW-DF2": [1.72, 1.72, 0.6, 3.6, 5.7], "r²SCAN+rVV10": [1.94, 1.94, -1.7, 1.7, 4.1], "optB88-vdW": [1.84, 1.84, -0.7, 2.6, 4.8], "RPBE": [0.45, 0.45, 13.0, 13.1, 13.1], "log10_prefactor": 18.7}], "SiH4*": [{"step": "SiH4* → SiH4(g)", "rev-vdW-DF2": [0.21, 0.21, 12.0, 12.1, 12.2], "r²SCAN+rVV10": [0.2, 0.2, 12.0, 12.2, 12.3], "optB88-vdW": [0.26, 0.26, 11.4, 11.7, 11.9], "RPBE": [-0.09, 0.0, 13.0, 13.1, 13.1], "log10_prefactor": 14.0}, {"step": "SiH4* → SiH3* + H*", "values": "as above"}], "CH2CHCH2*": [{"step": "CH2CHCH2* → CH2CCH2* + H*", "rev-vdW-DF2": [0.18, 1.29, 1.3, 3.5, 5.0], "r²SCAN+rVV10": [0.05, 1.21, 2.2, 4.2, 5.6], "optB88-vdW": [0.23, 1.4, 0.1, 2.5, 4.2], "RPBE": [0.29, 1.42, 0.0, 2.4, 4.1], "bonds_at_the_saddle": "C–H 1.73 Å", "log10_prefactor": 14.8}, {"step": "CH2CHCH2* → CH2CHCH* + H*", "rev-vdW-DF2": [0.25, 1.54, -0.6, 2.0, 3.8], "r²SCAN+rVV10": [0.1, 1.57, -0.9, 1.8, 3.6], "optB88-vdW": [0.21, 1.61, -1.3, 1.4, 3.4], "RPBE": [0.17, 1.52, -0.4, 2.2, 4.0], "bonds_at_the_saddle": "C–H 1.41 Å", "log10_prefactor": 15.5}, {"step": "CH2CHCH2* → CH2CH* + CH2*", "rev-vdW-DF2": [0.81, 1.84, -5.0, -1.7, 0.7], "r²SCAN+rVV10": [0.8, 1.83, -4.9, -1.6, 0.8], "optB88-vdW": [0.77, 1.86, -5.1, -1.8, 0.6], "RPBE": [0.71, 1.95, -6.0, -2.5, 0.0], "bonds_at_the_saddle": "C–C 2.54 Å", "log10_prefactor": 14.6}], "(Cp)*": [{"step": "(Cp)* → cyclo[CCHCHCHCH]* + H*", "values": "as above"}, {"step": "(Cp)* → CHCHCHCHCH*", "rev-vdW-DF2": [0.44, 1.66, -4.8, -1.9, 0.2], "r²SCAN+rVV10": [0.29, 1.63, -4.4, -1.5, 0.5], "optB88-vdW": [0.39, 1.69, -5.1, -2.1, 0.0], "RPBE": [0.52, 1.88, -7.1, -3.8, -1.4], "bonds_at_the_saddle": "C–C 2.45 Å", "log10_prefactor": 12.8}]}, "the_precursor_alone": {"about": "One dose and purge of the precursor on the clean face at 400 °C, in rev-vdW-DF2's simulation.", "gases_given_off_less_taken_up_per_nm2": {"Ni(CH2CHCH2)Cp(g)": -6.8, "CH3CHCH2(g)": 4.4, "CH2CCH2(g)": 2.3, "CpH(g)": 2.1}, "left_on_each_nm2": {"cyclo[CCHCHCHCH]*": 3.8, "cyclo[CH(Si)CHCHCHCH]*": 0.92, "CHCHCH*": 0.14}, "one_of_its_routes": "1/3 NiSi2(s) + Ni(CH2CHCH2)Cp(g) → 2/3 Ni2Si(s) + cyclo[CCHCHCHCH]* + CH3CHCH2(g)", "steps": [{"step": "Ni(CH2CHCH2)Cp(g) → Ni(CH2CHCH2)(Cp)*", "values": "as above"}, {"step": "Ni(CH2CHCH2)(Cp)* → Ni(Cp)* + CH2CHCH2*", "values": "as above"}, {"step": "Ni(Cp)* → Ni* + (Cp)*", "values": "as above"}, {"step": "(Cp)* → cyclo[CCHCHCHCH]* + H*", "values": "as above"}, {"step": "CH2CHCH2* + H* → CH3CHCH2*", "values": "as above"}, {"step": "CH3CHCH2* → CH3CHCH2(g)", "values": "as above"}, {"step": "Ni* → Ni(s)", "values": "as above"}, {"step": "2/3 NiSi2(s) → 1/3 Ni2Si(s) + Si*", "times": "2", "values": "as above"}, {"step": "1/2 Ni(s) + Si* → 1/2 NiSi2(s)", "times": "2", "values": "as above"}]}, "by_thermodynamics": {"about": "Each reactant's most favourable overall reaction by itself or with the film, whatever its rate, among the calculated solids and this network's gases, by rev-vdW-DF2's free energy at 300 °C.", "Ni(CH2CHCH2)Cp": {"reaction": "9 NiSi2(s) + Ni(CH2CHCH2)Cp(g) → 10 NiSi(s) + 8 SiC(s) + 5 H2(g)", "electronic energy, and free energy at 200, 300 and 400 °C with each gas at 1 bar, in eV": {"rev-vdW-DF2": [-7.08, -9.55, -9.84, -10.15], "r²SCAN+rVV10": [-6.74, -9.21, -9.51, -9.82], "optB88-vdW": [-7.92, -10.39, -10.69, -10.99], "RPBE": [-3.96, -6.43, -6.72, -7.03]}, "agreement": "The functionals agree on the sign at 300 °C, where they differ by up to 3.97 eV, or 43% of its mean size."}, "SiH4": {"reaction": "SiH4(g) → Si(s) + 2 H2(g)", "electronic energy, and free energy at 200, 300 and 400 °C with each gas at 1 bar, in eV": {"rev-vdW-DF2": [-0.24, -0.74, -0.84, -0.94], "r²SCAN+rVV10": [-0.18, -0.69, -0.78, -0.88], "optB88-vdW": [-0.2, -0.7, -0.8, -0.9], "RPBE": [0.0, -0.51, -0.6, -0.7]}, "agreement": "The functionals agree on the sign at 300 °C, where they differ by up to 0.24 eV, or 32% of its mean size."}}, "decomposition_in_the_gas": {"method": "Single points in Gaussian bases in our DFT code, on PBE0-D3(BJ) structures, for the single steps that a search with the learned potential OrbMol-v2 found likeliest. Saddles have transition-state theory's rates, and bonds that break without one a ceiling, from rejoining at every collision. The rates are for 10 Pa of the vapour in 100 Pa of N2, and are forward ones alone, so less is lost where the products rejoin. Surfaces, chains and routes of several steps aren't counted, and can be far faster. Against 5 measured rates of silanes' and aluminium alkyls' eliminations at high pressure, the rates were off by a mean factor of 18.1 in ωB97M-V, 19.8 in PBE0-D3(BJ) and 86.0 in r²SCAN-D4. As free-energy barriers, in ωB97M-V, 8 differences between them of over 0.2 eV (0.68 on average) were 29% off, and 100% had the right sign. So ωB97M-V missed our pass mark (tenfold, with differences under 50% off and 85% right in sign). No transition metal's rate was checked, nor the slowing at low pressure. These rates aren't in the simulation.", "Ni(CH2CHCH2)Cp": {"fastest_at_400_°C": "Ni(CH2CHCH2)Cp → NiHCp + CH2CCH2", "doubts": ["Some of these results are doubtful; see the notes after them."], "log10 of a ceiling on the calculated channels' forward rate per second at 200, 300 and 400 °C": {"ωB97M-V": [-7.3, -2.6, 0.7], "PBE0-D3(BJ)": [-8.6, -3.6, -0.2], "r²SCAN-D4": [-12.4, -6.8, -2.9], "ωB97M(2)": [-23.1, -15.6, -10.4], "CCSD(T)": [-15.0, -8.9, -4.7]}, "notes_on_the_results": {"doubts": ["The fastest channel, Ni(CH2CHCH2)Cp → NiHCp + CH2CCH2, needs a change of spin, so its real rate may be lower by many powers of ten.", "ωB97M-V's energy of Ni(CH2CHCH2)Cp → NiHCp + CH2CCH2 is 70 kJ/mol below CCSD(T)'s 337 (both electronic), so the main value is unsure.", "The energy of Ni(CH2CHCH2)Cp → NiHCp + CH2CCH2 by ωB97M(2) lies 97 kJ/mol outside the other functionals' 267 to 313 (all electronic). Either side may be wrong."]}}, "SiH4": {"fastest_at_400_°C": "SiH4 → SiH2 + H2", "doubts": ["This molecule is one of the check's. At 837 °C and high pressure, ωB97M-V's rate for single molecules is 7.4 times too slow."], "log10 of the calculated channels' forward rate per second at 200, 300 and 400 °C": {"ωB97M-V": [-13.9, -9.4, -6.3], "PBE0-D3(BJ)": [-14.8, -10.2, -6.9], "r²SCAN-D4": [-15.2, -10.5, -7.2], "ωB97M(2)": [-14.9, -10.2, -7.0], "CCSD(T)": [-14.4, -9.8, -6.7]}}}}, "simulated_growth": {"about": "Simulated every 25 °C. Growth is the metal's atoms a nm² in the last cycle, and counts from 0.15. It's unlimited, as in chemical vapour deposition, if it's over 30 or if a dose of the precursor by itself still deposits over a quarter as much after 200 to 1,900 s of it, on the shared steps, which lack any traps or routes that this cycle's add. That deposit may then still be changing, by tenfold or more. What one reactant deposits otherwise is named at about that share, and etching is a net loss of the metal. Such rates assume an endless supply of gas. Self-limited growth needn't be saturated, since the cycle may clear the residues that stop a reactant by itself. A window is where growth is self-limited, the metal's share of the deposit is within 9 at.% of the film's, the precursor doesn't go on depositing with its residues, and no foreign solid is named. One is named only if it's favoured at the end of every dose (in unlimited growth, of the precursor's), among the elements and the incomplete set of compounds, nearly all binary, that were calculated. The face also has to hold over one atom a nm² of each of its foreign elements, even if only in whole ligands, so a solid may be favoured within a window too. Of several, the one that gains most for each of its atoms is named, though another may be more stable. All four functionals put every checked deposition from a halide, a carbonyl or RuO4 too far uphill, by about half of its enthalpy's mean size, so a lack of growth, or etching, may be false even where they agree.", "doubt": "Any metal from the precursor by itself grows at this compound face's rates, though it would soon cover the face, so such growth may be false. The precursor's carbon has no sink in the model's main runs, so any that stays shuts the face, and limits the growth by assumption. A lack of deposition by the precursor alone, or a window's upper end, is therefore no sign that it's stable. In the other limit, if its carbon can also become graphite with no barrier, which may be too easy, the precursor alone first goes on depositing at 550 °C in rev-vdW-DF2. Only bare C atoms and chains become graphite, so any other fragments can jam the face, and delay that by over 100 K. At 250 °C in rev-vdW-DF2; 225 °C in optB88-vdW, where no growth is given, Ni starts to deposit within 200 more cycles, though perhaps not as the pure film. A functional was run so long at one temperature at most, so growth may start late at others too. In rev-vdW-DF2 at 350 °C a dose converts or removes nearly all of the main solid in the one layer within reach, so with a deeper reach it might go on.", "rev-vdW-DF2": {"outcomes": {"50 to 150 °C": "no growth of NiSi2", "175 to 250 °C": "no growth of NiSi2, with solid C favoured", "275 to 300 °C": "self-limited growth, off the film's composition, with solid C favoured", "325 °C": "self-limited growth, off the film's composition", "350 °C": "self-limited growth, off the film's composition; a dose converts or removes nearly all of the main solid within reach, so the amounts may depend on that assumed depth", "375 to 400 °C": "self-limited growth, off the film's composition", "425 °C": "self-limited growth, with solid SiC favoured; a dose converts or removes nearly all of the main solid within reach, so the amounts may depend on that assumed depth", "450 °C": "self-limited growth, with solid C favoured; a dose converts or removes nearly all of the main solid within reach, so the amounts may depend on that assumed depth", "475 to 600 °C": "self-limited growth, with solid C favoured", "625 °C": "self-limited growth, with solid C favoured; a dose converts or removes nearly all of the main solid within reach, so the amounts may depend on that assumed depth", "650 °C": "self-limited growth; a dose converts or removes nearly all of the main solid within reach, so the amounts may depend on that assumed depth"}, "°C": [100, 150, 200, 250, 300, 350, 400], "Ni in a cycle": [0.011, 0, 0.02, 0.12, 3.6, 5.8, 6.5], "Si in a cycle": [0, 0, 0.01, 0.064, 1.8, 5.0, 7.8], "Ni from the precursor alone, with no sink for its carbon": [0, 0.019, 0, 0, 0, 0, 0], "Ni from the precursor alone, if its residues can form solids, and its carbon graphite, with no barrier": [0, 0.019, 0, 0, 0, 0, 0], "still_changing_in_the_last_cycle": "125, 250 and 475 °C", "C left in broken ligands by its first dose": [9.6, 5.9, 20, 34, 30, 26, 24], "at_250_°C_where_the_cycles_give_no_growth": {"left_on_each_nm2": {"cyclo[CCHCHCHCH]*": 3.9, "cyclo[CH(Si)CHCHCHCH]*": 2.0}, "Ni in a cycle, as the mean of the last 20 of 200 more": 1.1, "most_limiting_step": "SiH4* → SiH3* + H*, in the dose and purge of SiH4. Its barrier on the bare face is 0.81 eV. Made ten times faster both ways, it raises the growth a few cycles later from 0.12 to 5.8, the most of 9 tried that pile up no residue. Over the last 20 of 200 more cycles the mean growth is 5.8 with that haste, and 1.1 without."}}, "r²SCAN+rVV10": {"outcomes": {"50 to 200 °C": "no growth of NiSi2", "225 °C": "self-limited growth, off the film's composition", "250 °C": "self-limited growth, off the film's composition, with solid C favoured", "275 °C": "self-limited growth, off the film's composition", "300 to 325 °C": "self-limited growth, off the film's composition; a dose converts or removes nearly all of the main solid within reach, so the amounts may depend on that assumed depth", "350 to 375 °C": "self-limited growth; a dose converts or removes nearly all of the main solid within reach, so the amounts may depend on that assumed depth", "400 to 475 °C": "self-limited growth", "500 °C": "self-limited growth, with solid SiC favoured", "525 to 650 °C": "self-limited growth, with solid C favoured"}, "°C": [100, 150, 200, 250, 300, 350, 400], "Ni in a cycle": [0, 0, 0, 2.7, 5.4, 6.7, 7.8], "Si in a cycle": [0, 0, 0, 1.4, 4.0, 10, 16], "Ni from the precursor alone, with no sink for its carbon": [0.013, 0, 0, 0, 0, 0, 0], "Ni from the precursor alone, if its residues can form solids, and its carbon graphite, with no barrier": [0.013, 0, 0, 0, 0, 0, 0], "still_changing_in_the_last_cycle": "225 and 500 to 550 °C", "C left in broken ligands by its first dose": [9.7, 14, 30, 32, 30, 28, 26], "at_200_°C_where_the_cycles_give_no_growth": {"left_on_each_nm2": {"cyclo[CCHCHCHCH]*": 3.9, "cyclo[CH(Si)CHCHCHCH]*": 2.8}, "most_limiting_step": "SiH4* → SiH3* + H*, in the dose and purge of SiH4. Its barrier on the bare face is 0.76 eV. Made ten times faster both ways, it raises the growth a few cycles later from 0.0012 to 0.35, the most of 10 tried that pile up no residue. Over the last 20 of 200 more cycles the mean growth is 3.7 with that haste, and 0.0012 without."}}, "optB88-vdW": {"outcomes": {"50 to 125 °C": "no growth of NiSi2", "150 to 225 °C": "no growth of NiSi2, with solid C favoured", "250 to 325 °C": "self-limited growth, off the film's composition, with solid C favoured", "350 °C": "self-limited growth, off the film's composition", "375 °C": "self-limited growth, off the film's composition, with solid C favoured; a dose converts or removes nearly all of the main solid within reach, so the amounts may depend on that assumed depth", "400 to 450 °C": "self-limited growth, off the film's composition, with solid C favoured", "475 to 525 °C": "self-limited growth, with solid C favoured; a dose converts or removes nearly all of the main solid within reach, so the amounts may depend on that assumed depth", "550 to 600 °C": "self-limited growth, with solid C favoured", "625 °C": "self-limited growth, with solid C favoured; a dose converts or removes nearly all of the main solid within reach, so the amounts may depend on that assumed depth", "650 °C": "self-limited growth; a dose converts or removes nearly all of the main solid within reach, so the amounts may depend on that assumed depth"}, "°C": [100, 150, 200, 250, 300, 350, 400], "Ni in a cycle": [0, 0.013, 0.012, 0.15, 2.2, 5.1, 5.9], "Si in a cycle": [0, -0.0053, 0.0059, 0.088, 1.1, 3.2, 6.0], "Ni from the precursor alone, with no sink for its carbon": [0.006, 0.017, 0.0057, 0, 0, 0.0055, 0.0097], "Ni from the precursor alone, if its residues can form solids, and its carbon graphite, with no barrier": [0.006, 0.017, 0.0057, 0, 0, 0.0055, 0.0097], "still_changing_in_the_last_cycle": "150, 250 to 275 and 425 to 475 °C", "C left in broken ligands by its first dose": [9.7, 8.8, 4.6, 24, 34, 31, 28], "at_225_°C_where_the_cycles_give_no_growth": {"left_on_each_nm2": {"cyclo[CCHCHCHCH]*": 3.8, "cyclo[CH(Si)CHCHCHCH]*": 1.6, "CHCHCH*": 0.13}, "Ni in a cycle, as the mean of the last 20 of 200 more": 0.17, "most_limiting_step": "SiH4* → SiH3* + H*, in the dose and purge of SiH4. Its barrier on the bare face is 0.89 eV. Made ten times faster both ways, it raises the growth a few cycles later from 0.057 to 1.9, the most of 9 tried that pile up no residue. Over the last 20 of 200 more cycles the mean growth is 1.8 with that haste, and 0.17 without."}}, "RPBE": {"outcomes": {"50 to 125 °C": "no growth of NiSi2", "150 to 475 °C": "no growth of NiSi2, with solid C favoured", "500 to 650 °C": "self-limited growth, off the film's composition, with solid C favoured"}, "°C": [100, 150, 200, 250, 300, 350, 400], "Ni in a cycle": [0, 0, 0.0065, 0, 0, 0, 0], "Si in a cycle": [0, 0, 0, 0, 0, 0, 0], "Ni from the precursor alone, with no sink for its carbon": [-0.012, -0.014, -0.011, 0.0073, 0, 0, 0], "Ni from the precursor alone, if its residues can form solids, and its carbon graphite, with no barrier": [-0.012, -0.014, -0.011, 0.0073, 0, 0, 0], "still_changing_in_the_last_cycle": "150 and 450 to 475 °C", "C left in broken ligands by its first dose": [2.8, 2.3, 0.52, 2.4, 5.5, 7.0, 7.5], "at_400_°C_where_the_cycles_give_no_growth": {"left_on_each_nm2": {"cyclo[CCHCHCHCH]*": 2.1, "Si*": 1.1, "Ni(cyclo[CCHCHCHCH])*": 1.0, "CHCHCH*": 0.26}, "most_limiting_step": "None was confirmed. Making CH2CHCH2* → CH2CHCH* + H* ten times faster both ways raises the growth a few cycles later from 0.0036 to 0.0058, the most of 14 tried that pile up no residue, but that gain fades. Over the last 20 of 200 more cycles the mean growth is 0.003 with that haste, and 0.0027 without. No other step was followed so long."}}, "rev-vdW-DF2, if every adsorbate crowds every other": {"50 to 150 °C": "no growth of NiSi2", "175 to 525 °C": "no growth of NiSi2, with solid C favoured", "550 °C": "no growth of NiSi2, with solid C favoured; the precursor by itself deposits more if its residues can form Ni3C (which is unstable to its elements at 300 °C, and so stands for an impure film)", "575 °C": "unlimited growth, off the film's composition, with solid C favoured", "600 to 625 °C": "self-limited growth, with solid C favoured", "650 °C": "self-limited growth"}}, "one_simulated_cycle": {"about": "Cycle 100 of rev-vdW-DF2's simulation at 350 °C, on each nm². Only the largest amounts are given.", "doses": [{"dose": "Ni(CH2CHCH2)Cp", "gases_given_off_less_taken_up": {"Ni(CH2CHCH2)Cp(g)": -5.8, "CH3CHCH2(g)": 4.0, "CpH(g)": 1.8, "CH2CCH2(g)": 1.8}, "left_after_its_purge": {"cyclo[CCHCHCHCH]*": 3.8, "cyclo[CH(Si)CHCHCHCH]*": 0.16, "Ni*": 0.15, "CHCHCH*": 0.077, "CHCHC*": 0.064, "Ni(cyclo[CCHCHCHCH])*": 0.056}, "change_in_solids": {"Ni2Si(s)": 6.0, "NiSi(s)": -5.5, "Ni3Si2(s)": -0.32}}, {"dose": "SiH4", "gases_given_off_less_taken_up": {"H2(g)": 6.1, "SiH4(g)": -5.0, "CpH(g)": 4.0, "CH3CHCH2(g)": 0.076}, "left_after_its_purge": {"CHCHC*": 0.064}, "change_in_solids": {"NiSi(s)": 9.6, "Ni2Si(s)": -5.5, "Ni3Si2(s)": 0.6}}]}, "simulated_window_up_to_400_°C": {"rev-vdW-DF2": "none", "r²SCAN+rVV10": "350 to 400 °C", "optB88-vdW": "none", "RPBE": "none", "agreement": "The functionals disagree on whether there is one.", "rev-vdW-DF2, if every adsorbate crowds every other": "none", "what the precursor's own deposition leaves of each window if its carbon can also become graphite with no barrier": {"r²SCAN+rVV10": "350 to 400 °C"}, "self-limited growth, without the window's other conditions": {"rev-vdW-DF2": "275 to 400 °C", "r²SCAN+rVV10": "225 to 400 °C", "optB88-vdW": "250 to 400 °C", "RPBE": "none"}}}